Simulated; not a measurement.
{"formula": "AgCuGa2Te2Se2", "space_group": "C2", "property": "point defect", "of": {"defect": "Mg on Cu's site"}, "method": {"name": "r²SCAN+rVV10 supercell at one k-point, searched from several starting structures in PBEsol, corrected for its size, and set against HSE06's band edges", "program": "VASP 6.6.1, with our DFT code for the band edges and the permittivity, and pydefect 0.10.1 for the correction", "known_error": "Twenty donors' levels were 0.15 eV from measured ones on average, but the seven deeper than 0.1 eV were 0.4 off and the worst 1.4; formation energies were 0.5 eV off for Schottky and Frenkel pairs, nearly all in halides, and a like calculation of neutral oxygen vacancies was 0.8 eV off."}, "notes": ["Charges from +1 to −1 were calculated, in a supercell of 48 atoms whose images lie 11.1 Å apart. There, at one mean-value k-point, away from Γ, VASP relaxed twelve defect structures with PBEsol, and then, with r²SCAN+rVV10, the best at each charge that the defect held. A relaxation stops, often at its first step in the second functional, once it is predicted to gain under 4 meV more in the first or 8 meV in the second, and that gain is counted. One that runs out of steps may have up to 50 meV left. The size correction (after Kumagai and Oba) uses a static permittivity of 12.0 to 12.6 by axis.", "Only the nearest neighbours are listed, so longer bonds may be left out.", "The remaining notes are on the crystal's structure and ground state.", "r²SCAN+rVV10 puts Cu's and Ag's filled d levels too high, so such a compound's gap is typically 0.6 to 1.1 eV too narrow, and can close.", "With spin–orbit coupling a gap in r²SCAN+rVV10 is usually too narrow, so it needn't be nearer the real one than the gap without."], "caution": "Some of these results are doubtful; see the notes after them.", "values": {"host_band_gap_eV": 1.19, "stable_charges": [1, 0], "transition_levels": [{"charges": "+1/0", "above_valence_band_eV": 1.18, "below_conduction_band_eV": 0.01, "kind": "shallow donor"}], "formation_energy_with_fermi_level_at_valence_band_top_eV": {"+1": -0.07, "0": 1.11, "-1": 3.02}, "formation_energy_with_fermi_level_in_mid_gap_eV": 0.52, "growth_for_these_energies": {"favours_the_defect": "most", "chemical_potentials_from_elements_at_0_K_eV": {"Mg": -2.14, "Cu": -0.07}, "in_equilibrium_with": ["the phases into which the crystal would decompose, in its place", "elemental Ag", "solid AgGaTe₂ from the Materials Project", "solid CuGaSe₂ from the Materials Project", "solid CuGaTe₂ from the Materials Project", "solid MgGa₂Se₄ (structure by analogy)"]}}, "structure": {"cell": {"a": 8.38, "b": 11.56, "c": 5.911, "beta": 134.21}, "sites": [["Ag", "2a", 0, 0, 0], ["Cu", "2b", 0, 0.7792, 0.5], ["Ga", "2a", 0, 0.5096, 0], ["Ga", "2b", 0, 0.2717, 0.5], ["Te", "4c", 0.2378, 0.6477, 0.9853], ["Se", "4c", 0.2315, 0.3855, 0.466]], "relaxed_in": "r²SCAN+rVV10", "starting_structure": "a calculated one from the Materials Project"}, "ground_state": {"method": "r²SCAN+rVV10", "program": "our DFT code", "energy_above_hull_meV_per_atom": 34, "magnetic_order": "none"}, "notes_on_the_results": {"notes": ["Aligned by the mean electrostatic potential, HSE06's valence-band top lies 0.37 eV below r²SCAN+rVV10's, and its conduction-band bottom 0.23 eV above r²SCAN+rVV10's, whose gap is 0.59 eV with the supercell's settings. These values leave out spin–orbit coupling, which narrows the ground state's gap by 0.12 eV. Unless it is said below, a deep level stays put while those edges move, so its depth changes by that edge's shift.", "The level (+1/0) is shallow: no deeper state of its electron was found by a search that began in PBEsol, and a hydrogen-like model with a calculated band mass of 0.11 free-electron masses binds it by under 0.01 eV. No negative state was found to be stable in the gap (though the crossing (+1/−1) lies only 0.35 eV inside the conduction band).", "At a charge of +1, it has 2 Se at 2.57 Å and 2 Te at 2.74 Å, where Cu had 2 Se at 2.45 Å and 2 Te at 2.56 Å.", "At a charge of −1 it or the atoms near it can rearrange, but the best such structure that was found misses being stable by 0.72 eV where it comes nearest: it has 2 Se at 2.59 Å and 2 Te at 2.69 to 2.74 Å, where Cu had 2 Se at 2.45 Å and 2 Te at 2.56 Å, and one Ga atom has moved 0.9 Å off its site.", "These energies put the crystal 34 meV per atom above its competing phases of other formulas, so it is taken as level with them, which narrows the chemical potentials' range or fixes them.", "With the Fermi level less than 0.07 eV above the valence-band top its energy is below zero, so it would form until it had pushed the Fermi level back."]}, "run_times": {"this_property": ["Our DFT code, r²SCAN single point, 2 runs (8 atoms): 11 s (48 k-points) and 45 s (200 k-points) on 4 vCPUs (Intel Xeon).", "Our DFT code, r²SCAN single point with band energies, 3 runs (8 atoms): from 13 s (112 k-points, bands at 4 k-points) to 39 s (120 k-points, bands at 180 k-points) on 4 vCPUs, summing to 75 s.", "Our DFT code, HSE06 single point with band energies (8 atoms, 75 k-points, bands at 2 k-points): 1.9 min on 16 vCPUs (Intel Xeon 6975P-C).", "Our DFT code, r²SCAN DFPT Γ-point phonons, permittivity and Born charges with their ground state (8 atoms, 200 k-points, further k-points of its own for the field's response): 2.9 min on 16 vCPUs (AMD EPYC).", "pydefect, finite-size charge corrections, 11 runs: 1 to 2 s each on 4 vCPUs (AMD EPYC), summing to 21 s.", "Its runs, timed or not, include those on the perfect crystal, and any on an element, but not those behind its hull of competing phases."]}}